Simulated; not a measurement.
{"material": "amorphous SiO₂/largely crystalline HfO₂ with an oxide layer of 75% Ga and 25% Ti", "family": "dipole layers between amorphous silica and largely crystalline hafnia", "design": {"dopant": "Ga", "codopant": "Ti", "share": 25}, "added_cations_1e14_per_cm2": {"Ga": 5.44, "Ti": 1.81}, "method": "Learned potentials made this structure. NEP89 quenched the two films, and PET-MAD relaxed them, and then, with every mass set to 25 u, melted the middle of the stack at 5000 K, held it at 3200 K for 4.5 ps, cooled it to 1400 K in 9 ps and then to 100 K, and relaxed it. r²SCAN at 500 eV (PAW, Γ point, dipole correction) then relaxed it for up to 12 steps, towards 0.12 eV/Å. Atoms tagged 0 stayed where the potentials put them, and those tagged 2 moved as one body. The undoped stacks' and crystalline oxides' values were calculated beforehand in the DFT code, with the same PAW files. A threshold shift is the vacuum step of a blank, which is the same stack with a layer of HfO₂, less this stack's.", "check_against_measurements": "This method missed its check: for six elements, differences between mean shifts were 0.32 V off, where 0.25 was allowed and predicting no change gives 0.44. That supports a large change's direction, and not its size. The other quantities are unchecked. No measured shift was compared for Ga. Measured with Ti alone, in other stacks: about +0.25 V for 1 nm of its oxide (Maeng et al., Applied Physics Letters 96, 082905, 2010).", "limits": "There is no silicon channel, gate metal or fixed charge, and the layer was put at the interface by hand. The potentials have no explicit long-range electrostatics. PET-MAD's energies favour large dipoles more than r²SCAN's do, so it probably exaggerates differences between layers. The slab's free faces can set its gap. The melt's height is fixed by an assumed volume for each oxide, which the added thickness mostly repeats.", "note": "This is one small glass. Its step scatters from glass to glass by 0.6 to 1.2 V, depending on the layer, so only the mean of many is a prediction. A state's shares are as the DFT code divides it among the atoms, and another division would give other shares.", "zero_of_the_shifts": "The blank only adds HfO₂ to HfO₂, which should shift nothing, yet its vacuum step lies 0.26 ± 0.05 V from that of the stack with no layer, for an unknown cause. So the zero of these shifts is unsure by about that much, and those from the blank were mostly more negative than the measured ones.", "threshold_shift_of_all_cells_V": {"mean": 0.077, "standard_error": 0.066, "cells": 128, "mean_from_the_stack_with_no_layer": 0.342}, "r2SCAN": {"vacuum_step_hafnia_less_silica_eV": -1.306, "slab_gap_eV": 2.97, "highest_filled_state_shares": {"O": 0.94, "Si": 0.0, "Hf": 0.05, "Ga": 0.01, "Ti": 0.0}, "lowest_empty_state_shares": {"O": 0.21, "Si": 0.0, "Hf": 0.02, "Ga": 0.02, "Ti": 0.75}, "threshold_shift_V": 0.016, "largest_force_left_eV_per_angstrom": 0.085, "dopants": {"Ga": {"effective_coordination_number": 3.79, "oxygen_bond_angstrom": 1.849, "share_of_its_oxygens_on_Si": 0.21, "share_of_its_oxygens_on_Hf": 0.68}, "Ti": {"effective_coordination_number": 4.15, "oxygen_bond_angstrom": 1.855, "share_of_its_oxygens_on_Si": 0.25, "share_of_its_oxygens_on_Hf": 0.62}}, "Si_O_Si_bridges": 43, "oxygens_on_one_Si": 10, "O_O_bonds": 0}, "structure_from_the_learned_potentials": {"cell_angstrom": [10.5, 10.5, 29.0], "elements": "O Si O Si O O O Si Si Si Si O O O O O O O Si O O O O O O O O Si Si O O O Si Si Si Si O O O O O Si O Si Si O O Si O O O Si Si Si O O Si O O O O O O O O O O Si Si O O Si O O O Hf Hf O O O O Hf Hf O O Hf O O O Hf Hf O Hf O O O O O O Hf Hf Hf O Hf Hf O O O O O O O O O Hf Hf Hf O O O O Hf Hf O O O Hf O O Hf O Hf Hf O Hf O O O O Hf O O O O O O O Ga Ti O O Ga Ga O O Ga O O O Ti O O Ga O Ga", "tags": "000111001000100001110011001000101100001100001110000111111100111110111110122111221122221221111121112222111211111111122221222222111121212122122222111111111111111111111", "positions_angstrom": [[5.39, 8.342, 6.05], [2.246, 3.444, 6.134], [2.34, 6.485, 8.118], [3.817, 8.223, 11.441], [9.194, 5.184, 10.914], [6.891, 6.681, 13.481], [1.194, 2.421, 5.417], [0.856, 8.887, 6.633], [8.069, 4.242, 10.224], [4.861, 2.137, 6.749], [2.404, 6.354, 6.489], [0.125, 1.775, 7.742], [9.626, 9.423, 10.806], [1.341, 10.381, 6.195], [5.27, 7.155, 8.366], [6.27, 3.005, 6.761], [5.158, 4.375, 8.609], [3.748, 3.474, 10.64], [4.206, 9.973, 13.854], [0.816, 7.782, 15.774], [3.773, 2.955, 5.842], [7.704, 4.504, 8.645], [9.176, 7.721, 12.83], [3.598, 3.57, 15.422], [3.962, 6.274, 6.121], [1.108, 8.76, 8.23], [5.145, 8.523, 10.586], [6.443, 4.4, 7.614], [5.823, 9.786, 6.664], [7.312, 9.922, 6.075], [7.439, 0.215, 10.606], [1.628, 7.661, 5.894], [6.611, 3.856, 12.656], [7.144, 1.746, 10.94], [0.986, 2.712, 8.722], [5.941, 8.342, 9.222], [6.418, 5.698, 6.622], [5.719, 9.681, 8.293], [3.589, 9.546, 12.396], [2.575, 7.921, 10.401], [4.353, 1.982, 8.3], [0.433, 1.247, 6.238], [5.031, 0.62, 6.191], [8.786, 10.09, 6.628], [9.641, 9.248, 12.462], [7.865, 3.987, 13.676], [4.29, 6.993, 12.446], [1.553, 7.498, 9.132], [9.752, 8.802, 6.365], [9.444, 0.815, 5.776], [1.853, 4.984, 5.799], [2.258, 3.24, 11.257], [0.208, 5.155, 10.373], [5.327, 6.267, 13.47], [8.542, 10.227, 13.159], [2.277, 2.767, 12.782], [8.338, 7.133, 14.086], [5.988, 2.249, 9.986], [0.121, 3.906, 9.369], [8.699, 10.322, 8.243], [7.542, 8.316, 9.524], [6.794, 4.561, 11.2], [4.791, 6.511, 15.017], [0.365, 6.647, 9.776], [1.641, 2.174, 10.133], [2.088, 3.343, 7.733], [1.462, 4.702, 11.299], [8.397, 9.705, 9.753], [4.728, 3.054, 9.441], [8.431, 2.668, 10.538], [4.134, 0.964, 14.455], [5.295, 6.881, 6.764], [8.64, 7.441, 19.561], [7.554, 0.443, 23.579], [7.226, 9.193, 21.766], [4.192, 5.396, 19.578], [7.073, 7.557, 18.27], [0.394, 9.23, 18.105], [9.995, 0.448, 23.528], [4.698, 9.199, 21.57], [7.52, 5.788, 17.587], [1.578, 7.587, 18.196], [0.864, 3.942, 22.055], [2.304, 3.941, 23.581], [4.745, 7.447, 23.528], [8.7, 5.693, 23.155], [2.904, 9.201, 17.774], [7.554, 3.942, 23.583], [1.977, 2.192, 21.767], [6.811, 3.969, 18.149], [4.672, 1.935, 16.168], [5.448, 2.18, 18.31], [7.432, 10.098, 14.795], [5.879, 0.012, 19.805], [2.304, 0.442, 23.581], [8.08, 2.339, 17.931], [8.53, 0.624, 19.729], [0.578, 0.515, 19.928], [7.226, 2.194, 21.768], [3.449, 5.692, 23.156], [3.45, 9.191, 23.154], [6.114, 3.944, 22.056], [6.276, 0.534, 16.301], [9.796, 5.637, 19.486], [9.519, 9.368, 19.525], [1.976, 9.193, 21.766], [0.23, 1.881, 17.771], [8.487, 4.136, 19.461], [6.576, 2.197, 12.433], [0.454, 3.985, 19.938], [8.003, 9.36, 17.971], [3.118, 1.567, 17.259], [6.346, 3.354, 16.089], [0.639, 7.323, 19.944], [1.719, 0.441, 18.132], [0.863, 0.443, 22.055], [8.7, 2.193, 23.156], [9.995, 3.948, 23.525], [9.949, 2.2, 21.571], [0.312, 5.952, 17.635], [7.555, 7.442, 23.58], [0.864, 7.443, 22.053], [8.7, 9.192, 23.155], [2.304, 7.441, 23.579], [9.948, 9.202, 21.569], [9.948, 5.702, 21.569], [7.007, 0.658, 18.275], [0.382, 3.291, 15.191], [5.893, 4.272, 19.927], [4.36, 9.11, 19.449], [1.976, 5.691, 21.766], [9.673, 2.364, 19.43], [6.114, 7.443, 22.055], [3.279, 0.436, 19.622], [6.113, 0.442, 22.054], [3.229, 3.74, 19.662], [7.227, 5.692, 21.769], [9.995, 7.448, 23.526], [5.844, 7.483, 19.872], [3.449, 2.192, 23.157], [4.699, 2.198, 21.572], [4.744, 3.947, 23.528], [4.745, 0.444, 23.527], [4.698, 5.701, 21.571], [8.045, 8.292, 15.22], [8.687, 1.389, 15.34], [1.968, 5.387, 14.935], [10.453, 1.707, 15.925], [0.402, 6.04, 15.71], [2.991, 6.73, 16.897], [9.306, 6.039, 14.833], [7.798, 2.944, 15.109], [1.986, 3.56, 14.375], [1.049, 0.238, 15.916], [5.357, 8.556, 17.552], [4.096, 2.119, 19.648], [5.3, 4.638, 13.244], [3.228, 9.045, 14.888], [0.601, 9.466, 13.139], [3.837, 5.319, 16.044], [5.732, 9.466, 13.995], [3.235, 7.281, 19.477], [3.952, 8.28, 16.413], [4.818, 5.035, 17.618], [1.256, 9.315, 14.812]]}, "structure_after_r2SCAN": {"cell_angstrom": [10.5, 10.5, 29.0], "elements": "O Si O Si O O O Si Si Si Si O O O O O O O Si O O O O O O O O Si Si O O O Si Si Si Si O O O O O Si O Si Si O O Si O O O Si Si Si O O Si O O O O O O O O O O Si Si O O Si O O O Hf Hf O O O O Hf Hf O O Hf O O O Hf Hf O Hf O O O O O O Hf Hf Hf O Hf Hf O O O O O O O O O Hf Hf Hf O O O O Hf Hf O O O Hf O O Hf O Hf Hf O Hf O O O O Hf O O O O O O O Ga Ti O O Ga Ga O O Ga O O O Ti O O Ga O Ga", "tags": "000111001000100001110011001000101100001100001110000111111100111110111110122111221122221221111121112222111211111111122221222222111121212122122222111111111111111111111", "positions_angstrom": [[5.39, 8.342, 6.05], [2.246, 3.444, 6.134], [2.34, 6.485, 8.118], [3.784, 8.19, 11.357], [9.186, 5.151, 10.919], [6.7, 6.554, 13.315], [1.194, 2.421, 5.417], [0.856, 8.887, 6.633], [8.053, 4.213, 10.236], [4.861, 2.137, 6.749], [2.404, 6.354, 6.489], [0.125, 1.775, 7.742], [9.6, 9.377, 10.711], [1.341, 10.381, 6.195], [5.27, 7.155, 8.366], [6.27, 3.005, 6.761], [5.158, 4.375, 8.609], [3.739, 3.431, 10.628], [3.989, 9.842, 13.723], [0.596, 7.575, 15.594], [3.773, 2.955, 5.842], [7.704, 4.504, 8.645], [8.993, 7.589, 12.623], [3.283, 3.401, 15.352], [3.962, 6.274, 6.121], [1.108, 8.76, 8.23], [5.169, 8.495, 10.602], [6.443, 4.4, 7.614], [5.823, 9.786, 6.664], [7.312, 9.922, 6.075], [7.399, 0.182, 10.553], [1.628, 7.661, 5.894], [6.485, 3.767, 12.648], [7.125, 1.71, 10.904], [0.986, 2.712, 8.722], [5.941, 8.342, 9.222], [6.418, 5.698, 6.622], [5.719, 9.681, 8.293], [3.434, 9.511, 12.24], [2.581, 7.924, 10.32], [4.353, 1.982, 8.3], [0.433, 1.247, 6.238], [5.031, 0.62, 6.191], [8.786, 10.09, 6.628], [9.506, 9.114, 12.332], [7.618, 3.856, 13.788], [4.138, 6.916, 12.333], [1.553, 7.498, 9.132], [9.752, 8.802, 6.365], [9.444, 0.815, 5.776], [1.853, 4.984, 5.799], [2.243, 3.17, 11.215], [0.207, 5.136, 10.391], [5.14, 6.157, 13.346], [8.392, 10.061, 13.042], [2.212, 2.587, 12.695], [8.159, 7.0, 13.875], [6.028, 2.275, 9.919], [0.121, 3.906, 9.369], [8.699, 10.322, 8.243], [7.538, 8.281, 9.48], [6.783, 4.513, 11.23], [4.56, 6.419, 14.879], [0.389, 6.63, 9.811], [1.633, 2.122, 10.093], [2.088, 3.343, 7.733], [1.445, 4.632, 11.322], [8.364, 9.681, 9.705], [4.732, 3.051, 9.43], [8.426, 2.64, 10.563], [3.833, 0.814, 14.318], [5.295, 6.881, 6.764], [8.085, 7.256, 19.417], [7.0, 0.197, 23.29], [6.672, 8.947, 21.477], [3.734, 5.241, 19.286], [6.63, 7.286, 18.057], [-0.057, 9.004, 17.815], [9.441, 0.202, 23.24], [4.143, 8.954, 21.281], [7.454, 5.515, 17.596], [1.103, 7.35, 17.936], [0.31, 3.697, 21.766], [1.749, 3.696, 23.292], [4.19, 7.202, 23.239], [8.146, 5.447, 22.866], [2.464, 8.956, 17.484], [7.0, 3.697, 23.294], [1.423, 1.947, 21.478], [6.416, 3.743, 18.016], [4.326, 1.742, 16.027], [5.076, 1.958, 18.135], [7.225, 9.927, 14.634], [5.405, -0.265, 19.524], [1.75, 0.196, 23.292], [7.691, 2.136, 17.625], [8.073, 0.383, 19.454], [0.09, 0.276, 19.643], [6.672, 1.949, 21.479], [2.894, 5.447, 22.867], [2.895, 8.946, 22.866], [5.56, 3.699, 21.767], [5.976, 0.385, 16.068], [9.187, 5.399, 19.154], [9.062, 9.11, 19.239], [1.422, 8.947, 21.478], [-0.135, 1.687, 17.505], [7.974, 3.786, 19.394], [6.474, 2.112, 12.376], [-0.061, 3.782, 19.621], [7.541, 9.086, 17.72], [2.765, 1.354, 17.119], [5.919, 3.2, 15.946], [0.058, 7.096, 19.629], [1.283, 0.207, 17.881], [0.309, 0.197, 21.766], [8.146, 1.948, 22.868], [9.441, 3.703, 23.236], [9.395, 1.954, 21.282], [-0.083, 5.703, 17.341], [7.001, 7.197, 23.291], [0.31, 7.198, 21.764], [8.145, 8.947, 22.866], [1.75, 7.196, 23.29], [9.394, 8.956, 21.28], [9.394, 5.456, 21.281], [6.59, 0.415, 18.06], [0.134, 3.143, 14.964], [5.381, 4.048, 19.69], [3.869, 8.886, 19.184], [1.422, 5.446, 21.477], [9.251, 2.125, 19.156], [5.56, 7.197, 21.766], [2.792, 0.191, 19.397], [5.559, 0.197, 21.765], [2.784, 3.569, 19.235], [6.673, 5.446, 21.48], [9.441, 7.202, 23.237], [5.317, 7.179, 19.587], [2.895, 1.946, 22.868], [4.145, 1.953, 21.283], [4.19, 3.701, 23.239], [4.191, 0.199, 23.238], [4.144, 5.456, 21.282], [7.86, 8.122, 15.035], [8.417, 1.187, 15.156], [1.758, 5.242, 14.655], [10.187, 1.55, 15.658], [0.171, 5.82, 15.461], [2.646, 6.432, 16.739], [9.11, 5.871, 14.567], [7.446, 2.706, 15.143], [1.748, 3.419, 14.203], [0.752, 0.058, 15.695], [4.953, 8.354, 17.326], [3.564, 1.906, 19.32], [5.108, 4.528, 13.141], [2.983, 8.864, 14.682], [0.472, 9.285, 12.974], [3.606, 5.148, 15.85], [5.514, 9.336, 13.839], [2.709, 7.092, 19.264], [3.584, 8.012, 16.192], [4.661, 5.023, 17.409], [1.043, 9.112, 14.652]]}, "run_times": ["melt and quench of 2 cells with the learned potential PET-MAD, 64 runs (165 atoms): 2,139 to 5,651 s each on 4 vCPUs (AMD EPYC, Intel Xeon).", "r²SCAN relaxation, 128 runs (165 atoms): 107 to 778 s each on 16 vCPUs (AMD EPYC, Intel Xeon).", "HSE06 single point, 4 runs (165 atoms): 545 to 797 s each on 16 vCPUs (AMD EPYC)."]}